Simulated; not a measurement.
{"formula": "Cu2CoSnS4", "space_group": "I-42m", "property": "piezoelectric response", "method": {"name": "r²SCAN, from the Berry phases and stresses of strained cells, the Born charges and the vibrations at Γ, at 0 K, with those charges from Berry phases, and with the electronic permittivity in PBEsol+U (U = 3.32 eV on Co), in its magnetic order and averaged over that order's domains", "program": "dft", "known_error": "In our tests of r²SCAN on three crystals like wurtzite, d₃₃ was 2 to 20% from the measured one, and a soft crystal's coefficients, or those whose electrons' and atoms' parts largely cancel, can be much further off; none of those tests was on a magnet."}, "notes": ["The coefficients are the independent ones of one structural domain, in Voigt's notation, with x along a and y in the plane of a and b. e is for a held strain, and d for a free crystal.", "The values leave out spin–orbit coupling.", "The remaining notes are on the crystal's structure and ground state.", "r²SCAN can choose the wrong magnetic order, or give one to a crystal that really has none."], "caution": "Some of these results are doubtful; see the notes after them.", "structure": {"cell": {"a": 5.382, "c": 10.712}, "sites": [["Cu", "4d", 0, 0.5, 0.25], ["Co", "2a", 0, 0, 0], ["Sn", "2b", 0, 0, 0.5], ["S", "8i", 0.2369, 0.2369, 0.1315]], "relaxed_in": "r²SCAN", "starting_structure": "a measured one from the Crystallography Open Database"}, "values": {"largest_longitudinal_e_C_per_m2": 0.03, "largest_longitudinal_d_pC_per_N": 0.4, "largest_shear_d_pC_per_N": 1.1, "size_of_hydrostatic_d_pC_per_N": 0.0, "largest_longitudinal_g_mV_m_per_N": 2.9, "largest_thickness_coupling_k2_percent": 0.0, "largest_shear_thickness_coupling_k2_percent": 0.0, "largest_clamped_film_e31f_C_per_m2": 0.05, "largest_harvesting_figure_GPa": 0.0, "e_C_per_m2": {"e14": -0.05, "e36": 0.01}, "d_pC_per_N": {"d14": -1.1, "d36": 0.3}, "elastic_constants_GPa": {"C11": 105, "C12": 68.0, "C13": 63.3, "C33": 103, "C44": 44.0, "C66": 48.7}}, "ground_state": {"method": "r²SCAN", "program": "dft", "energy_above_hull_meV_per_atom": 0, "magnetic_order": "antiferromagnetic"}, "notes_on_the_results": {"notes": ["Perturbation theory here doesn't take r²SCAN with spin, so the electronic permittivity, on which k² and g rest in part, is PBEsol+U's. HSE06 gave no electronic permittivity. The response to a field didn't converge with the k-points of our usual mesh, and no finer one was run. So PBEsol stood in for HSE06, with a U of 3.32 eV on Co. In our tests PBEsol+U's value was 8 to 34% above HSE06's in seven magnets, and 81% in one with a narrow gap, so it doesn't compare well with another crystal's in HSE06.", "The longitudinal e is largest in size along (x, y, z) = (0.58, 0.58, 0.58), at −0.03 C/m². Of that, −0.73 comes from the electrons with the atoms held, and +0.70 from the atoms' shifts.", "A plate's most nearly longitudinal thickness vibration has a coupling k² of under 0.1%, however the plate is cut. A shear thickness vibration's k² is under 0.1% in any cut.", "In a film that its substrate holds in the plane, the transverse coefficient e₃₁,f, which is the charge on its faces for a stretch in the plane, is up to 0.05 C/m² in size, with the film's normal along a. The harvesting figure e₃₁,f²/ε is under 0.1 GPa.", "In size, the largest longitudinal d is 0.4 pC/N, along (x, y, z) = (0.58, 0.58, 0.58). The largest voltage coefficient g of a plate with electrodes on its faces, which is d over the free crystal's permittivity, both along its normal, is 2.9 mV m/N, along (x, y, z) = (0.58, 0.58, 0.58). The largest shear coefficient of any cut is 1.1 pC/N in size, with the field along a, and the shear in the plane normal to the field. The crystal isn't polar, so an equal pressure on all sides gives no polarisation.", "No total e here reaches 0.1 C/m², and two programs' values can differ by 0.02 C/m², so e and the figures that follow from it are rough.", "For comparison, the crystal was relaxed again and calculated wholly in PBEsol, with a U of 3.32 eV on Co. Its volume there is 1.9% smaller. That gives a largest longitudinal e of 0.05 C/m² and d of 0.6 pC/N. That relaxation, and any run in PBEsol with phonons or Berry phases, count in this record's times, but not in its values.", "The remaining notes are on the crystal's structure and ground state.", "Without a U, the gap in r²SCAN of a compound with moments on an open d shell can be several times too narrow."]}, "run_times": {"this_property": ["r²SCAN finite-difference Γ-point phonons with their ground state (16 atoms, 128 k-points, spin-polarised): 30 min on 16 vCPUs (AMD EPYC).", "r²SCAN single point with Berry-phase polarisation, 25 runs (16 atoms, 7×7×7 k-mesh, spin-polarised): 5.8 to 11 min each on 16 vCPUs, summing to 3.4 h.", "r²SCAN single point with Berry-phase polarisation, 9 runs (16 atoms, 9×9×9 k-mesh, spin-polarised): 8.1 to 25 min each on 32 vCPUs (AMD EPYC), summing to 1.9 h.", "HSE06 single point (16 atoms, 30 k-points, spin-polarised): 63 s on 16 vCPUs (AMD EPYC).", "HSE06 DFPT permittivity and Born charges with their ground state (16 atoms, 30 k-points, spin-polarised): 38 min on 32 vCPUs (AMD EPYC).", "PBEsol+U single point, 6 runs (16 atoms, spin-polarised): from 10 s (25 k-points, light settings) to 37 s (30 k-points) on 4 vCPUs, summing to 1.7 min.", "PBEsol+U single point, 3 runs (16 atoms, spin-polarised): from 12 s (128 k-points) to 18 s (192 k-points) on 16 vCPUs (AMD EPYC), summing to 42 s.", "PBEsol+U search for the lowest filling of the orbitals, 3 runs (16 atoms, 15 k-points, spin-polarised, light settings): 16 to 23 s each on 4 vCPUs, summing to 58 s.", "PBEsol+U single point with band energies, 4 runs (16 atoms, spin-polarised): from 23 s (144 k-points, bands at 21 k-points) to 45 s (128 k-points, bands at 142 k-points) on 16 vCPUs, summing to 2.2 min.", "PBEsol+U DFPT permittivity and Born charges with their ground state (16 atoms, 128 k-points, spin-polarised): 13 min on 32 vCPUs (AMD EPYC).", "PBEsol+U relaxation (16 atoms, 64 k-points, spin-polarised, 5 steps): 17 s on 16 vCPUs (AMD EPYC).", "PBEsol+U DFPT Γ-point phonons, permittivity and Born charges with their ground state (16 atoms, 144 k-points, spin-polarised): 36 min on 32 vCPUs (AMD EPYC).", "PBEsol+U single point with Berry-phase polarisation, 9 runs (16 atoms, 9×9×9 k-mesh, spin-polarised): 8.3 to 18 min each on 32 vCPUs, summing to 2.0 h.", "Together these used 234 vCPU-hours."]}}